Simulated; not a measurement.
{"formula": "Ba3Mn2V4O14F2", "space_group": "C2/m", "property": "effective masses", "method": {"name": "r²SCAN+U without spin–orbit coupling or phonons, as the bare bands' conductivity masses, averaged over each edge's carriers at 300 K", "program": "The DFT code and BoltzTraP2 26.3.1"}, "notes": ["A carrier's mass is the harmonic mean over directions.", "The distance to the next band is the least at one k-point, among the states within 0.1 eV of the edge.", "The moments are held in their order, which a real crystal may have lost at 300 K. Another order, even of nearly the same energy, can halve or double a heavy mass.", "Values are capped at 50 mₑ. A heavier mass is only rough, and the interpolation's noise can make it far too light.", "These masses can depend strongly on the U, and with the same U two codes differed by a quarter in one of our tests. Real carriers in such a crystal may hop as small polarons, which are left out.", "The remaining notes are on the crystal's structure and ground state.", "In our tests on oxides of divalent Mn or Ni, the gap in r²SCAN with a U was mostly too narrow, by up to 1.8 eV.", "r²SCAN+U can choose the wrong magnetic order, or give one to a crystal that really has none."], "caution": "Some of these results are doubtful; see the notes after them.", "structure": {"cell": {"a": 14.394, "b": 5.51, "c": 9.628, "beta": 107.06}, "sites": [["Ba", "2a", 0, 0, 0], ["Ba", "4i", 0.3941, 0, 0.6359], ["Mn", "4i", 0.1003, 0, 0.6603], ["V", "4i", 0.2376, 0, 0.2795], ["V", "4i", 0.3699, 0, 0.0892], ["O", "4i", 0.1208, 0, 0.2778], ["O", "4i", 0.2457, 0, 0.0964], ["O", "4i", 0.3869, 0, 0.925], ["O", "8j", 0.0729, 0.256, 0.8151], ["O", "8j", 0.2074, 0.2516, 0.6293], ["F", "4h", 0, 0.231, 0.5]], "relaxed_in": "r²SCAN+U (U = 1.7 eV on Mn and 1 eV on V)", "starting_structure": "a calculated one from the Open Quantum Materials Database"}, "values": {"electron_mass_mₑ": 6.5, "electron_masses_by_direction_mₑ": {"along b": 3.0, "at 11° from [10−1]": 12, "at 12° from [101]": 22}, "electron_density_of_states_mass_mₑ": 7.0, "effective_density_of_conduction_states_at_300_K_per_cm3": 4.7e+20, "distance_to_the_next_conduction_band_of_its_spin_eV": 0.0, "hole_mass_mₑ": "over 50", "hole_masses_by_direction_mₑ": {"along b": 24, "at 15° from the normal to the bc plane": "over 50", "at 15° from c": "over 50"}, "hole_density_of_states_mass_mₑ": 19, "effective_density_of_valence_states_at_300_K_per_cm3": 2.1e+21, "distance_to_the_next_valence_band_of_its_spin_eV": 0.0}, "ground_state": {"method": "r²SCAN+U", "program": "dft", "energy_above_hull_meV_per_atom": 0, "magnetic_order": "antiferromagnetic"}, "notes_on_the_results": {"notes": ["Holes: 24.1 mₑ along b, 230 at 15° from the normal to the bc plane and 390 at 15° from c, with a harmonic mean of 62. Their density-of-states mass, with all bands and valleys, is 19.2 mₑ. At the edge's own wavevector, the next band of its spin lies 0.05 eV lower. Among the states within 0.1 eV of the edge, that vertical distance falls to zero.", "The magnetic cell is twice as large as the crystal's primitive cell. That folds the bands, so the next band can be the same one, brought from another wavevector."], "on_the_method": {"known_error": "We have no test on magnets or on bands as narrow as its electrons' and holes', whose masses depend strongly on the functional and the U, and whose real carriers often hop as small polarons."}}, "run_times": {"this_property": ["r²SCAN+U single point with band energies, 7 runs (50 atoms, 64 k-points, spin-polarised): from 2.7 min (bands at 46 k-points) to 5.5 min (bands at 133 k-points) on 16 vCPUs (AMD EPYC), summing to 32 min.", "BoltzTraP2, band interpolation and Boltzmann transport (50 atoms, 32 bands, 283 irreducible k-points): 5 s on 4 vCPUs (Intel Xeon).", "Together these used 8.5 vCPU-hours."]}}